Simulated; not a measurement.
{"property": "hyperfine couplings of a paramagnetic defect, as ESR and ENDOR would see them", "host": "hexagonal La₂O₃", "formula": "La2O3", "defect": "N on a site of O next to a vacancy of La", "symbol": "N_O–v_La", "charge": -3, "spin_S": "1/2", "lies_on": "site 1 of O's 2 kinds (6 La at a mean 2.73 Å in the crystal)", "method": "Every coupling is calculated by DFT, and not measured, in the plane-wave PAW program VASP 6.6.1 (a patched build), with the tensors as in Szász, Hornos, Marsman and Gali (Phys. Rev. B 88, 075202). Each is under its method's name: the screened hybrid HSE06; DD-PBE0, an unscreened hybrid with a share of 1/ε∞ = 0.225 of exact exchange (with ε∞ from r²SCAN in our DFT code); the meta-GGA r²SCAN; or the GGA PBEsol. With less exact exchange a trapped carrier tends to spread further. The cell has 120 sites, on r²SCAN's lattice from our DFT code, with the Γ point alone, a cutoff of 400 eV and the PAW files La_GW, N and O. The starting structure and the spin came from an earlier search over sites, shapes and spins, in r²SCAN and HSE06 in our DFT code. HSE06 relaxed it at that spin, aiming at forces under 0.05 eV/Å. Each method was then made self-consistent at that one structure and spin, from HSE06's orbitals. The contact term includes VASP's perturbative term for the core's polarisation at N and O, which VASP finds with a GGA's potential in every method. It leaves out the frozen core's polarisation at La. No quadrupole coupling is given for La, as the field gradient there depends too much on the PAW file or on spin–orbit coupling. The calculation is scalar-relativistic, with no spin–orbit coupling, and so has no g shift and no orbital term. It has no vibrations either. Nuclear spins, moments and abundances are from EasySpin's table, after Stone (IAEA INDC(NDS)-0658 and 0650).", "lab_check": "For nuclei other than transition-metal guests' own, the method passed its check against 73 measured couplings of 45 centres: HSE06's median error in a coupling's size was 7%, with 65 within 30%. DD-PBE0's was 7%, r²SCAN's 10% and PBEsol's 19%. HSE06's median error in 16 measured quadrupole couplings' sizes was 8%, and 58 of 71 centres had the point group of their source's model. Signs weren't checked, and many of the measured values were read from abstracts or from others' tables. Another 8 measured centres have no finished calculation.", "known_error": "In tests in HSE06 on a few centres, the largest coupling of the atom with the most spin changed by up to 7% in a cell twice as large (5 centres, in SiC, AlN, Si₃N₄ and HfO₂), by up to 3% with a higher cutoff and finer grids (9 centres), and by under 1% when relaxed further (10). In the first two of those tests, weaker couplings changed by up to 11% and 6%. All of those were at the Γ point. For five more centres in smaller cells of InGaZnO₄, In₂O₃ and ZnO, three of them at a mean-value point, the higher cutoff and finer grids changed none by over 4%. In narrower gaps the spin reaches further, and the errors are larger: for Se⁺ in Si, in PBEsol, 512 sites on a mesh changed the nearest Si's coupling by about 20%, and a weaker one by over a factor of two. Each PAW file was tested on a few small radicals or free ions, against all-electron X2C in PySCF in the same functional, with the coupling's operator by our own code. Each isotope below has VASP's error in a for the worst test with s-like spin, and for the worst with pure p or d spin, whose a comes from polarisation alone, where there was such a test. Those errors are percentages of the all-electron HSE06 value, and a positive one lies on the side away from zero. With p or d spin, much of r²SCAN's and PBEsol's difference from HSE06 in a is this error in the core's treatment, so b and the atoms' spins compare the functionals more fairly. The field gradients weren't tested in that way. Quadrupole couplings of B, Zn, Ga, Ge and In may be somewhat off. Searching 61 defects again, with three times the random moves, found a lower state at 7 of their 183 stable charges (4%).", "definitions": "Couplings are for H = S·A·I, with the state's whole spin S, and include the sign of the isotope's magnetic moment. The isotropic part a is the contact term. The axial part b is half of the dipolar principal value of largest size, so an axial tensor has a + 2b along its axis and a − b across it. At g = 2, 28.0 MHz splits a line by 1 mT. Vzz is the electric field gradient's principal value of largest size, and η is |Vxx − Vyy|/|Vzz|. In the methods other than HSE06, b and Vzz are from the principal values whose axes lie nearest to HSE06's. An atom's spin is the net spin, in electrons, of all the space that is nearer to it than to any other atom, so a vacancy's is shared among its neighbours. The parts by angular momentum are those within its PAW sphere, which misses much of a diffuse orbital and can take in some of a neighbour's. Places are in Å from the defect's middle. They and the axes are in the Cartesian frame of the primitive cell below. A small v is a vacancy.", "structure_in_HSE06": {"in_words": "One N lies on a 6-fold site of O, with 5 La at 2.42 to 2.77 Å and 2 O at 3.00 to 3.01 Å. A 7-fold site of La is empty, 3.00 Å from the N. Of the host's other atoms, these have drawn together: O–La from 3.68 to 2.66 Å.", "atoms_as_element_x_y_z_spin": ["N 1.09 -0.62 0.82 0.90", "La 2.81 -1.63 2.19 0.06", "O -1.07 -1.80 -1.59 0.01", "O -3.19 1.85 -1.58 0.00", "O 1.02 1.83 -1.60 0.01", "La 2.82 0.62 -0.88 0.00", "La -1.11 -1.59 2.13 0.00", "La 0.88 -2.77 -0.89 0.00", "La 0.87 1.80 2.15 0.00", "O 2.85 0.66 2.88 0.00", "O 0.84 -2.81 2.88 0.00", "O -3.30 -0.68 0.81 0.00", "O -1.07 3.25 0.80 0.00", "O 2.89 -1.67 -1.54 0.00", "O -1.11 0.69 2.79 0.00", "O -1.09 0.64 -4.16 0.00", "La -3.06 1.79 2.14 0.00", "O 4.87 -0.53 0.71 0.00", "O 2.88 -3.97 0.67 0.00"]}, "spin_on_all_atoms_by_element": {"HSE06": {"La": 0.05, "N": 0.9, "O": 0.05}, "DD-PBE0": {"La": 0.05, "N": 0.9, "O": 0.06}, "r²SCAN": {"La": 0.05, "N": 0.88, "O": 0.07}, "PBEsol": {"La": 0.06, "N": 0.84, "O": 0.1}}, "isotopes": {"¹⁴N": {"I": "1", "γ/2π_MHz/T": 3.078, "Q_barn": 0.02044, "natural_abundance_percent": 99.632, "tests_on_radicals": {"with s-like spin": {"all_electron_a_in_HSE06_MHz": 127, "VASP's_error_percent": {"HSE06": 2, "r²SCAN": 13, "PBEsol": 5}}, "with pure p spin": {"all_electron_a_in_HSE06_MHz": 26.2, "VASP's_error_percent": {"HSE06": 6, "r²SCAN": 67, "PBEsol": 22}}, "VASP's_error_in_b_in_HSE06_percent": 3}}, "¹³⁹La": {"I": "7/2", "γ/2π_MHz/T": 6.061, "Q_barn": 0.2, "natural_abundance_percent": 99.91, "tests_on_radicals": {"with pure d spin": "none", "with s-like spin": {"all_electron_a_in_HSE06_MHz": 2920, "VASP's_error_percent": {"HSE06": -8, "r²SCAN": -11, "PBEsol": -17}}, "VASP's_error_in_b_in_HSE06_percent": -2}}, "¹⁷O": {"I": "5/2", "γ/2π_MHz/T": -5.774, "Q_barn": -0.0256, "natural_abundance_percent": 0.038, "tests_on_radicals": {"with s-like spin": {"all_electron_a_in_HSE06_MHz": -275, "VASP's_error_percent": {"HSE06": 3, "r²SCAN": 15, "PBEsol": 6}}, "with pure p spin": {"all_electron_a_in_HSE06_MHz": -58.8, "VASP's_error_percent": {"HSE06": 5, "r²SCAN": 69, "PBEsol": 19}}, "VASP's_error_in_b_in_HSE06_percent": 2}}}, "about_the_shells": "No symmetry was imposed on the runs. The approximate point group has those of the crystal's operations that keep the nearby atoms within 0.07 Å (0.2 Å in a flexible network, if its bonds match), and the main spins and their couplings within 15%, in HSE06 or on a mesh if one was run. Spins and tensors are averaged over it, since the supercell and its k-point often have less symmetry than the defect. Where they split like nuclei by more than that, the group found is too low. A shell is the nuclei of one element that lie about as far from the defect's middle and whose principal values match within about 5% of the largest, by symmetry or by chance. Its values are their mean, and its place, neighbours and axis are those of one of them. Only the defect's own atoms, those with the most spin and the most strongly coupled are given, and none that lies nearly as close to the defect's image in the next cell. The values are for one frozen structure, whose spin can be gathered on fewer atoms than ESR finds. A real centre that hops or tunnels between like distortions shows their average, and one on another of the host's sites may differ.", "approximate_point_group": "C1", "shells": [{"nucleus": "¹⁴N", "count": 1, "role": "the defect's own and the one with the most spin in HSE06", "place_Å": "1.09 -0.62 0.82", "neighbours": "5 La at 2.42 to 2.77 Å", "spin_on_each_atom": {"HSE06": 0.897, "DD-PBE0": 0.895, "r²SCAN": 0.883, "PBEsol": 0.845}, "spin_in_its_sphere_in_HSE06": {"s": 0.017, "p": 0.54}, "isotropic_a_MHz": {"HSE06": 16.5, "DD-PBE0": 15.7, "r²SCAN": 40.1, "PBEsol": 14.8}, "core's_part_of_a_in_HSE06_MHz": -38.8, "axial_b_MHz": {"HSE06": 37.0, "DD-PBE0": 37.0, "r²SCAN": 37.2, "PBEsol": 34.4}, "principal_values_in_HSE06_MHz": [90.4, -20.6, -20.3], "axis_of_b_in_HSE06": "0.65 -0.36 0.67", "quadrupole_coupling_eQVzz/h_MHz": {"HSE06": 5.73, "DD-PBE0": 5.74, "r²SCAN": 5.72, "PBEsol": 5.38}, "η_in_HSE06": 0.05}, {"nucleus": "¹³⁹La", "count": 1, "place_Å": "2.81 -1.63 2.19", "from_the_nearest_atom_with_the_most_spin_Å": 2.42, "neighbours": "6 O at 2.37 to 2.78 Å and 1 N at 2.42 Å", "spin_on_each_atom": {"HSE06": 0.058, "DD-PBE0": 0.059, "r²SCAN": 0.061, "PBEsol": 0.064}, "spin_in_its_sphere_in_HSE06": {"s": 0.006, "p": 0.025, "d": 0.018, "f": 0.011}, "isotropic_a_MHz": {"HSE06": 269, "DD-PBE0": 265, "r²SCAN": 296, "PBEsol": 214}, "axial_b_MHz": {"HSE06": 65.8, "DD-PBE0": 66.2, "r²SCAN": 67.8, "PBEsol": 75.2}, "principal_values_in_HSE06_MHz": [400, 203, 203], "axis_of_b_in_HSE06": "0.73 -0.44 0.52"}, {"nucleus": "¹³⁹La", "count": 2, "place_Å": "2.82 0.62 -0.88", "from_the_nearest_atom_with_the_most_spin_Å": 2.73, "neighbours": "6 O at 2.28 to 2.84 Å and 1 N at 2.73 Å", "spin_on_each_atom": {"HSE06": -0.002, "DD-PBE0": -0.002, "r²SCAN": -0.003, "PBEsol": -0.002}, "spin_in_its_sphere_in_HSE06": {"d": -0.003}, "isotropic_a_MHz": {"HSE06": -15.7, "DD-PBE0": -15.5, "r²SCAN": -17.4, "PBEsol": -16.7}, "axial_b_MHz": {"HSE06": 3.08, "DD-PBE0": 3.1, "r²SCAN": 3.19, "PBEsol": 3.11}, "principal_values_in_HSE06_MHz": [-20.7, -17.0, -9.57], "axis_of_b_in_HSE06": "0.97 0.04 0.24"}, {"nucleus": "¹³⁹La", "count": 2, "place_Å": "-1.11 -1.59 2.13", "from_the_nearest_atom_with_the_most_spin_Å": 2.74, "neighbours": "6 O at 2.38 to 2.75 Å and 1 N at 2.74 Å", "spin_on_each_atom": {"HSE06": -0.002, "DD-PBE0": -0.002, "r²SCAN": -0.003, "PBEsol": -0.002}, "spin_in_its_sphere_in_HSE06": {"d": -0.002}, "isotropic_a_MHz": {"HSE06": -15.2, "DD-PBE0": -14.7, "r²SCAN": -17.1, "PBEsol": -12.6}, "axial_b_MHz": {"HSE06": 1.65, "DD-PBE0": 1.66, "r²SCAN": 1.82, "PBEsol": 1.74}, "principal_values_in_HSE06_MHz": [-18.3, -15.3, -11.9]}, {"nucleus": "¹⁷O", "count": 1, "place_Å": "4.76 -2.80 2.84", "from_the_nearest_atom_with_the_most_spin_Å": 4.72, "neighbours": "4 La at 2.36 to 2.44 Å", "spin_on_each_atom": {"HSE06": 0.02, "DD-PBE0": 0.02, "r²SCAN": 0.024, "PBEsol": 0.034}, "spin_in_its_sphere_in_HSE06": {"s": 0.001, "p": 0.017}, "isotropic_a_MHz": {"HSE06": -9.63, "DD-PBE0": -9.52, "r²SCAN": -10.9, "PBEsol": -8.98}, "core's_part_of_a_in_HSE06_MHz": 2.68, "axial_b_MHz": {"HSE06": -3.33, "DD-PBE0": -3.37, "r²SCAN": -3.93, "PBEsol": -5.23}, "principal_values_in_HSE06_MHz": [-16.3, -6.31, -6.28], "axis_of_b_in_HSE06": "0.85 -0.51 0.11", "quadrupole_coupling_eQVzz/h_MHz": {"HSE06": -0.36, "DD-PBE0": -0.36, "r²SCAN": -0.28, "PBEsol": -0.26}, "η_in_HSE06": 0.72}, {"nucleus": "¹⁷O", "count": 2, "place_Å": "-1.07 -1.80 -1.59", "from_the_nearest_atom_with_the_most_spin_Å": 3.44, "neighbours": "3 La at 2.28 to 2.31 Å", "spin_on_each_atom": {"HSE06": 0.01, "DD-PBE0": 0.01, "r²SCAN": 0.012, "PBEsol": 0.015}, "spin_in_its_sphere_in_HSE06": {"p": 0.007}, "isotropic_a_MHz": {"HSE06": -1.99, "DD-PBE0": -1.96, "r²SCAN": -2.8, "PBEsol": -1.77}, "core's_part_of_a_in_HSE06_MHz": 1.19, "axial_b_MHz": {"HSE06": -1.48, "DD-PBE0": -1.51, "r²SCAN": -1.81, "PBEsol": -2.1}, "principal_values_in_HSE06_MHz": [-4.96, -0.59, -0.43], "axis_of_b_in_HSE06": "0.26 0.72 0.64", "quadrupole_coupling_eQVzz/h_MHz": {"HSE06": 0.96, "DD-PBE0": 0.98, "r²SCAN": 1.05, "PBEsol": 1.0}, "η_in_HSE06": 0.9}, {"nucleus": "¹⁷O", "count": 1, "place_Å": "2.85 0.66 2.88", "from_the_nearest_atom_with_the_most_spin_Å": 3.0, "neighbours": "4 La at 2.36 to 2.40 Å", "spin_on_each_atom": {"HSE06": 0.004, "DD-PBE0": 0.004, "r²SCAN": 0.004, "PBEsol": 0.006}, "spin_in_its_sphere_in_HSE06": {"p": 0.003}, "isotropic_a_MHz": {"HSE06": -0.15, "DD-PBE0": -0.13, "r²SCAN": -0.27, "PBEsol": 0.09}, "core's_part_of_a_in_HSE06_MHz": 0.45, "axial_b_MHz": {"HSE06": -0.89, "DD-PBE0": -0.9, "r²SCAN": -0.95, "PBEsol": -1.08}, "principal_values_in_HSE06_MHz": [-1.92, 0.91, 0.56], "axis_of_b_in_HSE06": "0.71 0.00 0.71", "quadrupole_coupling_eQVzz/h_MHz": {"HSE06": 0.31, "DD-PBE0": 0.31, "r²SCAN": 0.31, "PBEsol": 0.33}, "η_in_HSE06": 0.14}, {"nucleus": "¹⁷O", "count": 1, "place_Å": "2.82 -1.63 4.65", "from_the_nearest_atom_with_the_most_spin_Å": 4.32, "neighbours": "4 La at 2.35 to 2.46 Å", "spin_on_each_atom": {"HSE06": 0.003, "DD-PBE0": 0.003, "r²SCAN": 0.004, "PBEsol": 0.006}, "spin_in_its_sphere_in_HSE06": {"p": 0.002}, "isotropic_a_MHz": {"HSE06": -0.67, "DD-PBE0": -0.67, "r²SCAN": -1.01, "PBEsol": -0.77}, "core's_part_of_a_in_HSE06_MHz": 0.36, "axial_b_MHz": {"HSE06": -0.5, "DD-PBE0": -0.51, "r²SCAN": -0.66, "PBEsol": -0.99}, "principal_values_in_HSE06_MHz": [-1.67, -0.32, -0.03], "axis_of_b_in_HSE06": "-0.41 0.25 0.88", "quadrupole_coupling_eQVzz/h_MHz": {"HSE06": -0.54, "DD-PBE0": -0.54, "r²SCAN": -0.51, "PBEsol": -0.6}, "η_in_HSE06": 0.11}], "agreement_between_methods": {"about": "Each is against HSE06. The overlap is 1 − Σ|s − s′|/Σ(|s| + |s′|) over all atoms, and is 1 where their spins are the same. The counts and the mean are over the shells above that have a principal value of 5 MHz or more in HSE06, and the mean is of the changes' sizes, in the principal value whose axis lies nearest to that of HSE06's largest. DD-PBE0 has nearly HSE06's share of exact exchange in this host, so their agreement is little test.", "DD-PBE0": {"overlap_of_the_atoms'_spins": 1.0, "shells_with_the_same_sign_of_a": "5 of 5", "same_strongest_shell": true, "mean_change_in_the_largest_principal_value_percent": 1}, "r²SCAN": {"overlap_of_the_atoms'_spins": 0.98, "shells_with_the_same_sign_of_a": "5 of 5", "same_strongest_shell": true, "mean_change_in_the_largest_principal_value_percent": 14}, "PBEsol": {"overlap_of_the_atoms'_spins": 0.95, "shells_with_the_same_sign_of_a": "5 of 5", "same_strongest_shell": true, "mean_change_in_the_largest_principal_value_percent": 11}}, "host_crystal": {"space_group": "P-3m1", "primitive_cell_Å": ["3.9352 0.0000 0.0000", "-1.9676 3.4080 0.0000", "0.0000 0.0000 6.1270"], "supercell_matrix": [[2, 4, 0], [2, -2, 0], [-1, -2, -2]], "nearest_image_Å": 13.6}, "run_times": ["a rough start in PBEsol or PBEsol+U, an HSE06 relaxation, and the couplings in HSE06 and then in the three other methods, in VASP (119 atoms): 9,159 s on 16 vCPUs (AMD EPYC)."]}